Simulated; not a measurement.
{"formula": "BaAg2NiF6", "space_group": "P2_1/c", "property": "relaxed structure and formation energy", "method": {"name": "r²SCAN+U (U = 2.4 eV on Ni)", "program": "dft", "known_error": "On oxides and halides with a U in our tests, it missed measured formation enthalpies by 0.03 eV per atom and volumes by 1% on average. Its competing phases and elements may have used any of our builds. Put on one zero, their energies agreed within 0.13 meV per atom in nine of ten, but about one magnetic run in fifty ended in another state."}, "notes": ["A learned potential took the relaxation's first steps, and DFT finished it. No distortion of lower symmetry was looked for, except any that an order of spins or orbitals brings, so the crystal may be unstable against one.", "The hull is built from a list of measured and predicted phases of these elements, in the same method. Most of those were relaxed by a learned potential and then loosely by DFT, which in a few left the potential's cell as it was.", "The energies of the metals with a U, and of O₂, F₂ and Cl₂, each have a shift that is fitted to measured formation enthalpies.", "In our tests on fluorides of Cr and Co, the method favoured the metal's higher valence by about 0.2 eV per metal atom, which bears on the energy above the hull.", "A label such as F1 counts that element's sites, in the structure's order.", "The formation energy is relative to fcc Ag, bcc Ba, Ni's fitted energy and F₂'s fitted energy.", "Our list of phases has no other structure of this formula, so none was compared.", "In our tests on five chlorides and bromides, the gap in r²SCAN with a U was up to 1.5 eV too narrow. We have tested no fluoride, whose gap may be several eV too narrow.", "r²SCAN+U can choose the wrong magnetic order, or give one to a crystal that really has none."], "caution": "Some of these results are doubtful; see the notes after them.", "values": {"formation_energy_eV_per_atom": -2.355, "energy_above_hull_meV_per_atom": 77, "band_gap_eV": 2.56, "gap_is_direct": false, "least_direct_gap_eV": 2.66, "density_g_per_cm3": 5.72, "volume_Å3_per_atom": 15.26, "magnetic_order": "ferromagnetic", "kind_of_order_is_decided_in_this_method": false, "net_moment_μB_per_formula_unit": 2.0, "dimensions_of_bonding": 3, "is_polar": false, "nearest_neighbours_Å": {"Ni–F": 1.98, "Ag–F": 2.36, "Ba–F": 2.53}, "neighbours": {"Ag": "6 F at 2.36 to 2.74 Å [distorted AgF₆ trigonal prism; 2 more F at 3.12 to 3.20 Å]", "Ba": "6 F (2 at 2.53, 2 at 2.62 and 2 at 2.63 Å) [BaF₆ octahedron, angles 82 to 98°]", "Ni": "6 F (2 at 1.98, 2 at 2.02 and 2 at 2.05 Å) [NiF₆ octahedron, angles 86 to 94°]", "F1": "1 Ni at 2.05 Å, 2 Ag at 2.37 and 2.47 Å and 1 Ba at 2.63 Å", "F2": "1 Ni at 1.98 Å, 2 Ag at 2.36 and 2.74 Å and 1 Ba at 2.53 Å", "F3": "1 Ni at 2.02 Å, 2 Ag at 2.37 and 2.69 Å and 1 Ba at 2.62 Å"}, "shortest_distances_of_other_pairs_Å": {"Ag–Ni": 3.39, "Ag–Ba": 3.42}, "lowest_mixture_of_other_formulas": [{"formula": "Ba6Ni7F26", "space_group": "Immm", "share_of_atoms": 0.557, "formation_energy_eV_per_atom": -3.204, "structure_is_by_analogy": true}, {"formula": "AgF", "space_group": "P6_3/mmc", "share_of_atoms": 0.4, "formation_energy_eV_per_atom": -1.169, "structure_is_from": "our own calculations"}, {"formula": "BaF2", "space_group": "Fm-3m", "share_of_atoms": 0.043, "formation_energy_eV_per_atom": -4.197, "structure_is_from": "the Materials Project"}], "energy_above_that_mixture_meV_per_atom": 77}, "structure": {"cell": {"a": 5.847, "b": 6.128, "c": 10.158, "beta": 123.03}, "sites": [["Ag", "4e", 0.2766, 0.0671, 0.7528], ["Ba", "2a", 0, 0, 0], ["Ni", "2d", 0.5, 0, 0.5], ["F", "4e", 0.1511, 0.0819, 0.2907], ["F", "4e", 0.2903, 0.6601, 0.0697], ["F", "4e", 0.4413, 0.2234, 0.0861]], "relaxed_in": "r²SCAN+U (U = 2.4 eV on Ni)", "before_relaxation": {"source": "a calculated one from the Alexandria database", "space_group": "P2_1/c", "cell": {"a": 5.976, "b": 6.173, "c": 10.374, "beta": 122.87}, "sites": [["Ag", "4e", 0.273, 0.0627, 0.753], ["Ba", "2a", 0, 0, 0], ["Ni", "2d", 0.5, 0, 0.5], ["F", "4e", 0.1551, 0.0799, 0.2893], ["F", "4e", 0.2916, 0.6601, 0.0694], ["F", "4e", 0.4357, 0.2215, 0.0817]]}}, "notes_on_the_results": {"notes": ["The lowest orders that were compared lie within 1 meV per magnetic atom of each other, so in this method the crystal would order only below about 10 K, if at all, unless other pairs of spins couple more strongly.", "Through its 6 F, Ag shares edges with 2 Ag, 2 Ba and 2 Ni, and corners with 2 Ag (Ag–F–Ag 133°), 2 Ba and 2 Ni. Through its 6 F, Ba shares edges with 4 Ag, and corners with 4 Ag and 6 Ni. Through its 6 F, Ni shares edges with 4 Ag, and corners with 4 Ag and 6 Ba.", "The AgF in the mixture lies 20 meV per atom below a measured form, which is in space group Fm-3m (COD 9008598).", "The magnetic order is undecided, since the lowest states are too close to rank with confidence.", "Occupations of the d shells' natural orbitals, out of 1 for each spin, with U = 2.4 eV on Ni: Ni, majority 1.00 × 5 and minority 1.00 × 3, 0.11, 0.10.", "The band gap is indirect, from the zone-boundary point k = (0.5, 0, 0) to Γ. Both edges of the gap belong to the majority spin. The least direct gap within one spin lies at Γ. Here k is in the reciprocal axes of the conventional cell."]}, "run_times": {"relaxation_and_ground_state": ["The learned potential PET-OMat, first guess at the structure, which DFT may not use (20 atoms): 14 s on 4 vCPUs (AMD EPYC).", "r²SCAN+U single point, 5 runs (20 atoms): from 14 s (36 k-points, light settings) to 32 s (36 k-points, spin-polarised) on 4 vCPUs (AMD EPYC), summing to 1.9 min.", "r²SCAN+U single point, 9 runs (spin-polarised): from 10 s (20 atoms, 36 k-points, light settings) to 31 s (20 atoms, 126 k-points) on 16 vCPUs (AMD EPYC), summing to 3.5 min.", "r²SCAN+U relaxation (20 atoms, 36 k-points, spin-polarised, 7 steps): 22 s on 16 vCPUs (AMD EPYC).", "r²SCAN+U single point with band energies, 2 runs (20 atoms, 126 k-points, spin-polarised): 23 s (bands at 20 k-points) and 42 s (bands at 97 k-points) on 16 vCPUs (AMD EPYC).", "Together these used 87 vCPU-minutes."]}}